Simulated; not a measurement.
{"formula": "YSc5Ga3", "space_group": "P6_3/mcm", "property": "magnetic ground state among collinear orders", "method": {"name": "r²SCAN", "program": "dft", "known_error": "On metals with no moment on V to Ni or in an f shell in our tests, it told rightly whether a magnet has a net moment or is an antiferromagnet in 4 of 7, gave moments to 7 of 18 that have no magnetic order, and made weak magnets' moments several times too large. Its competing phases and elements may have used any of our builds. Put on one zero, their energies agreed within 0.13 meV per atom in nine of ten, but about one magnetic run in fifty ended in another state."}, "notes": ["The moments are spins alone, and a site's is that within a sphere whose radius is about 0.4 of its atom's shortest bond.", "A label such as Sc1 counts that element's sites, in the structure's order.", "The polarisation is averaged over about 0.1 eV."], "caution": "Some of these results are doubtful; see the notes after them.", "values": {"magnetic_order": "ferromagnetic", "kind_of_order_is_decided_in_this_method": true, "net_moment_μB_per_formula_unit": 2.57, "magnetisation_T": 0.16, "site_moments_μB": {"Y": 0.25, "Sc1": 0.41, "Sc2": 0.22, "Ga": -0.05}, "spin_polarisation_at_fermi_level_percent": 71, "list_of_orders": [{"order": "parallel spins", "energy_meV_per_magnetic_atom": 0}, {"order": "spins opposed in all of the Sc1–Sc1 pairs at 4.85 Å (no moment on Y and 0.3 μB on only 2/5 of the Sc)", "energy_meV_per_magnetic_atom": 11.3}, {"order": "no moments", "energy_meV_per_magnetic_atom": 14.7}]}, "structure": {"cell": {"a": 8.398, "c": 6.261}, "sites": [["Y", "2b", 0, 0, 0], ["Sc", "4d", "1/3", "2/3", 0], ["Sc", "6g", 0.3401, 0, 0.25], ["Ga", "6g", 0.6668, 0, 0.25]], "relaxed_in": "r²SCAN", "starting_structure": "a calculated one from the Alexandria database"}, "ground_state": {"method": "r²SCAN", "program": "dft", "energy_above_hull_meV_per_atom": 44}, "notes_on_the_results": {"notes": ["By their coarse meshes of k-points, the list's energies can be several meV off.", "DFT often gives a metal weak moments that the real one lacks, so this one's may not be real.", "This is the lowest state found from 11 collinear starts. The list's distances and energies, per Y or Sc atom, are from rougher runs with fewer k-points, on the structure relaxed from parallel spins. With the two compared states relaxed and with the full k-points, the best other state lies 10.8 meV per Y or Sc atom higher."]}}